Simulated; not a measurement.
{"formula": "La3Au4Sn2", "space_group": "C2/m", "property": "electric field gradients and quadrupole couplings", "method": {"name": "r²SCAN", "program": "dft", "known_error": "These runs use's own PAW data, which differ from the ground state's."}, "notes": ["The gradients are for atoms at rest. Vzz is the tensor's principal value of largest size. A coupling is the size of eQVzz/h, for the isotope's tabulated quadrupole moment Q (Stone, IAEA, INDC(NDS)-0833, 2021). A site's number counts its element's sites in the structure's order.", "Spin–orbit coupling is left out, which can move the gradients at and beside Au and Sn. In our tests it moved some heavy elements' by next to nothing, and Bi's in Bi₂Se₃ by over half."], "caution": "Some of these results are doubtful; see the notes after them.", "values": {"sites": {"La1": {"Vzz_1e21_V_per_m2": 4.81, "asymmetry": 0.75, "isotope": "139La", "quadrupole_coupling_size_MHz": 24.0, "highest_NQR_line_MHz": 4.83}, "La2": {"Vzz_1e21_V_per_m2": -1.79, "asymmetry": 0.98, "isotope": "139La", "quadrupole_coupling_size_MHz": 8.89, "highest_NQR_line_MHz": 1.71}, "Au1": {"Vzz_1e21_V_per_m2": 26.4, "asymmetry": 0.21, "Vzz_axis": "at 86° to its shortest bond (to Sn)", "isotope": "197Au", "quadrupole_coupling_size_MHz": 349, "highest_NQR_line_MHz": 176}, "Au2": {"Vzz_1e21_V_per_m2": 43.1, "asymmetry": 0.02, "Vzz_axis": "at 85° to its shortest bond (to Sn)", "isotope": "197Au", "quadrupole_coupling_size_MHz": 570, "highest_NQR_line_MHz": 285}, "Sn": {"Vzz_1e21_V_per_m2": 7.43, "asymmetry": 0.42}}}, "structure": {"cell": {"a": 11.441, "b": 4.728, "c": 9.212, "beta": 112.9}, "sites": [["La", "2a", 0, 0, 0], ["La", "4i", 0.3517, 0, 0.3172], ["Au", "4i", 0.0821, 0, 0.4169], ["Au", "4i", 0.2828, 0, 0.9469], ["Sn", "4i", 0.365, 0, 0.7025]], "relaxed_in": "r²SCAN", "starting_structure": "a calculated one from the Alexandria database"}, "ground_state": {"method": "r²SCAN", "program": "dft", "energy_above_hull_meV_per_atom": 15, "magnetic_order": "none"}, "notes_on_the_results": {"notes": ["By Löwdin's projections in the DFT code, Au1's d orbitals hold 9.61 electrons, and dxy + dx²−y² − (dxz + dyz)/2 − dz² is −0.05, with z along the axis of Vzz; Au2's d orbitals hold 9.62 electrons, and dxy + dx²−y² − (dxz + dyz)/2 − dz² is −0.03, with z along the axis of Vzz. These counts move charge from anions to cations, so they compare only between sites with like neighbours, and to about 0.03 electron. A positive imbalance makes Vzz more positive, but uneven p orbitals, which aren't counted, often outweigh it.", "The gradient at Au1 and Au2 is less sure than the known error says. Those of linear gold(I) were 11 to 38% too small, and those of square-planar gold(III) up to 1.9 mm/s off, most of all where the measured one is near zero.", "At La1, La2 and Sn, a coarser mesh of k-points may change the gradient by up to a quarter, or by 0.04 × 10²¹ V/m² where it is small.", "Where the asymmetry is near 1, Vzz's sign and axis say little."]}, "run_times": {"this_property": ["r²SCAN single point with electric field gradients (9 atoms, 1,728 k-points): 53 s on 16 vCPUs (Intel Xeon).", "r²SCAN single point with electric field gradients on a coarser k-mesh as a check (9 atoms, 810 k-points): 2.4 min on 4 vCPUs (Intel Xeon).", "r²SCAN single point (9 atoms, 480 k-points): 23 s on 16 vCPUs (AMD EPYC).", "Together these used 30 vCPU-minutes."]}}